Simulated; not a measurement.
{"pair": "P–Rb", "atomic_numbers": [15, 37], "series": ["Short-range repulsion between P and another atom", "Short-range repulsion between Rb and another atom"], "about": "The energy of two neutral atoms as they're pushed together, over that of the separate atoms in the same method. It sets how an ion scatters and slows in plasma etching, sputtering and implantation. Each value is that of the lowest electronic state found with the nuclei at rest. A real collision can be too fast to stay in that state, and can eject electrons, and in a solid the neighbours change the last few eV.", "method": "All-electron calculations in PySCF, spin-unrestricted, with scalar relativity (spin-free X2C), Gaussian nuclei, density fitting and no spin–orbit coupling. The basis is Dyall's uncontracted all-electron triple-zeta one, to which we added even-tempered diffuse functions, and d and f functions in its gaps. It has no counterpoise correction. Of the functionals, r²SCAN is the main one, and only ωB97M-V has a term for dispersion.", "search": "At each distance r²SCAN searched the spins and the numbers of filled σ, π, δ and φ orbitals, in the like double-zeta basis, with real orbitals and the symmetry C2v. It moved one electron at a time, tried the neighbouring distances' configurations and orbitals, and tried opposite spins on the two atoms. The other methods ranked up to twelve of its configurations within 2 eV of its lowest, in that basis. Its own lowest few and each of theirs were then run in the triple-zeta basis, where each method gives its lowest. They all start from r²SCAN's orbitals, so they can miss a state that it puts higher or lacks, as where Hartree–Fock would part the two spins further, or slide into another of the same symmetry. No solution's stability was tested, so one may be a saddle point, and too high. For each free atom, up to eight within 2 eV were run in every method. A d-block atom was also run from every high-spin filling of its s and d orbitals, and of their hybrids. Under about 100 eV, Hartree–Fock then made a like search of its own for the pair, and gives the lower of its two results. MP2 and CCSD(T) weren't run on that search's states.", "correlated_methods": "CCSD(T) is unrestricted MP2 in the triple-zeta basis, plus the difference between CCSD(T) and MP2 in the double-zeta one, without its highest empty orbitals. For the pair it's the lowest over the configurations that are lowest in r²SCAN, ωB97M-V or MP2. A run with an amplitude over 0.6 has broken down, and isn't counted, for the pair or for an atom. CCSD(T) also needs the same Hartree–Fock determinant in both bases. So under 100 eV it isn't given where a jump in the difference between their MP2 correlation energies suggests otherwise, as at about 0.2% of points. MP2 and CCSD(T) correlate the outer 14 of the 52 electrons, and are given only at distances where a gap still lies between those and the rest. In MP2 tests of four heavy pairs that freeze shallow shells, that raised the repulsion by up to 4% at 20 to 110 eV, and by up to 16% at a few eV.", "formulas": "ZBL, Kr–C and Molière aren't calculations of this pair. They're the general screened Coulomb formulas that simulators of sputtering and implantation use, with the last two on Firsov's screening length, as in SDTrimSP's manual (Mutzke et al., report IPP 2019-02).", "numerical_checks": "A sample of 89 pairs was searched again, about twice as widely. Atoms with open d shells are the hardest to search, and there is one such atom in 39 of those pairs, and two in 14. Of the sample's 1845 distances, the second search was over 0.05 eV lower at 5 (at worst by 0.08 eV, for Mg–La at 2.2 Å, or 4% of its energy of 2.11 eV), and the first at 4 (at worst by 0.12 eV, for Br–Zr at 2 Å, or 7.1% of its energy of -1.67 eV). At 24 test geometries of 12 pairs, a much finer grid, exact integrals on the same density, and dropping fewer nearly dependent functions each moved r²SCAN's repulsion by at most 0.004 eV, and at most 0.7%.", "lab_check": "This sort of pair hasn't been checked against measurements, which we have only for pairs of noble gases. Pairs of noble gases missed our check against 26 curves of 14 pairs, which were fitted to the scattering of fast beams between 1954 and 1974, and mostly come from one review (Leonas, Sov. Phys. Usp. 15, 266 (1973)). At the middles of those curves, from 0.4 to 78 eV, r²SCAN's closest approach is off by a mean 5.4% (the mark was 5%, the signed mean is +3.7% and the worst 13%), CCSD(T)'s by 5.4% and the ZBL formula's by 9.7%. In its changes between pairs, of a mean 0.61 Å, r²SCAN is off by 21% (the mark was a third), with the right sign in 219 of the 222 over 0.1 Å.", "free_atoms_in_r²SCAN": {"P": {"spin": 3, "highest_filled_level_eV": -6.68}, "Rb": {"spin": 1, "highest_filled_level_eV": -2.49}}, "energies_eV": [{"distance_Å": 0.2, "r²SCAN": 10360.8, "LDA": 10340.8, "PBE0": 10357.5, "ωB97M-V": 10362.2, "Hartree–Fock": 10377.1, "MP2": 10372.0, "CCSD(T)": 10373.1, "ZBL": 10112.1, "Kr–C": 10089.8, "Molière": 9784.9}, {"distance_Å": 0.25, "r²SCAN": 6381.6, "LDA": 6365.5, "PBE0": 6379.1, "ωB97M-V": 6383.1, "Hartree–Fock": 6394.4, "MP2": 6390.5, "CCSD(T)": 6391.3, "ZBL": 6257.8, "Kr–C": 6309.5, "Molière": 6241.6}, {"distance_Å": 0.3, "r²SCAN": 4152.4, "LDA": 4139.5, "PBE0": 4150.4, "ωB97M-V": 4153.7, "Hartree–Fock": 4162.2, "MP2": 4158.6, "CCSD(T)": 4159.3, "ZBL": 4097.3, "Kr–C": 4174.7, "Molière": 4250.9}, {"distance_Å": 0.35, "r²SCAN": 2850.1, "LDA": 2838.6, "PBE0": 2848.2, "ωB97M-V": 2851.1, "Hartree–Fock": 2858.9, "MP2": 2854.8, "CCSD(T)": 2855.7, "ZBL": 2797.2, "Kr–C": 2874.5, "Molière": 3030.9}, {"distance_Å": 0.4, "r²SCAN": 2049.6, "LDA": 2039.1, "PBE0": 2048.1, "ωB97M-V": 2050.7, "Hartree–Fock": 2058.9, "MP2": 2054.7, "CCSD(T)": 2055.5, "ZBL": 1973.1, "Kr–C": 2040.0, "Molière": 2233.1}, {"distance_Å": 0.45, "r²SCAN": 1519.7, "LDA": 1510.1, "PBE0": 1518.7, "ωB97M-V": 1520.8, "Hartree–Fock": 1530.4, "MP2": 1526.1, "CCSD(T)": 1526.9, "ZBL": 1429.0, "Kr–C": 1483.0, "Molière": 1685.3}, {"distance_Å": 0.5, "r²SCAN": 1129.5, "LDA": 1121.5, "PBE0": 1128.7, "ωB97M-V": 1130.4, "Hartree–Fock": 1137.2, "MP2": 1134.0, "CCSD(T)": 1134.6, "ZBL": 1057.6, "Kr–C": 1099.7, "Molière": 1294.7}, {"distance_Å": 0.6, "r²SCAN": 635.4, "LDA": 630.2, "PBE0": 635.1, "ωB97M-V": 636.2, "Hartree–Fock": 640.3, "MP2": 637.6, "CCSD(T)": 638.0, "ZBL": 609.7, "Kr–C": 634.5, "Molière": 793.7}, {"distance_Å": 0.7, "r²SCAN": 387.6, "LDA": 383.7, "PBE0": 387.5, "ωB97M-V": 388.6, "Hartree–Fock": 392.2, "MP2": 389.6, "CCSD(T)": 389.9, "ZBL": 370.3, "Kr–C": 385.1, "Molière": 503.6}, {"distance_Å": 0.8, "r²SCAN": 254.0, "LDA": 250.7, "PBE0": 254.0, "ωB97M-V": 254.9, "Hartree–Fock": 258.4, "MP2": 256.0, "CCSD(T)": 256.3, "ZBL": 233.7, "Kr–C": 242.9, "Molière": 327.0}, {"distance_Å": 0.9, "r²SCAN": 173.5, "LDA": 170.2, "PBE0": 173.4, "ωB97M-V": 173.8, "Hartree–Fock": 178.0, "MP2": 175.0, "CCSD(T)": 175.2, "ZBL": 151.9, "Kr–C": 157.9, "Molière": 216.0}, {"distance_Å": 1.0, "r²SCAN": 117.6, "LDA": 114.7, "PBE0": 117.5, "ωB97M-V": 117.8, "Hartree–Fock": 122.4, "MP2": 119.0, "CCSD(T)": 119.3, "ZBL": 101.2, "Kr–C": 105.0, "Molière": 144.5}, {"distance_Å": 1.1, "r²SCAN": 78.88, "LDA": 76.33, "PBE0": 78.71, "ωB97M-V": 78.94, "Hartree–Fock": 83.24, "MP2": 80.06, "CCSD(T)": 80.33, "ZBL": 68.78, "Kr–C": 71.07, "Molière": 97.65}, {"distance_Å": 1.2, "r²SCAN": 52.39, "LDA": 50.21, "PBE0": 52.24, "ωB97M-V": 52.39, "Hartree–Fock": 56.32, "MP2": 53.36, "CCSD(T)": 53.63, "ZBL": 47.59, "Kr–C": 48.8, "Molière": 66.55}, {"distance_Å": 1.3, "r²SCAN": 34.66, "LDA": 32.8, "PBE0": 34.54, "ωB97M-V": 34.63, "Hartree–Fock": 38.23, "MP2": 35.47, "CCSD(T)": 35.73, "ZBL": 33.45, "Kr–C": 33.88, "Molière": 45.68}, {"distance_Å": 1.4, "r²SCAN": 22.95, "LDA": 21.34, "PBE0": 22.86, "ωB97M-V": 22.89, "Hartree–Fock": 26.24, "MP2": 23.65, "CCSD(T)": 23.89, "ZBL": 23.85, "Kr–C": 23.73, "Molière": 31.54}, {"distance_Å": 1.5, "r²SCAN": 15.26, "LDA": 13.84, "PBE0": 15.18, "ωB97M-V": 15.18, "Hartree–Fock": 18.34, "MP2": 15.87, "CCSD(T)": 16.09, "ZBL": 17.24, "Kr–C": 16.75, "Molière": 21.88}, {"distance_Å": 1.6, "r²SCAN": 10.21, "LDA": 8.935, "PBE0": 10.15, "ωB97M-V": 10.11, "Hartree–Fock": 13.12, "MP2": 10.77, "CCSD(T)": 10.95, "ZBL": 12.61, "Kr–C": 11.89, "Molière": 15.25}, {"distance_Å": 1.8, "r²SCAN": 4.687, "LDA": 3.593, "PBE0": 4.637, "ωB97M-V": 4.52, "Hartree–Fock": 7.292, "MP2": 5.164, "CCSD(T)": 5.267, "ZBL": 6.982, "Kr–C": 6.075, "Molière": 7.496}, {"distance_Å": 2.0, "r²SCAN": 2.229, "LDA": 1.251, "PBE0": 2.166, "ωB97M-V": 1.955, "Hartree–Fock": 4.504, "MP2": 2.627, "CCSD(T)": 2.629, "ZBL": 4.016, "Kr–C": 3.15, "Molière": 3.73}, {"distance_Å": 2.2, "r²SCAN": 0.949, "LDA": 0.238, "PBE0": 0.976, "ωB97M-V": 0.725, "Hartree–Fock": 2.72, "MP2": 1.426, "CCSD(T)": 1.326, "ZBL": 2.385, "Kr–C": 1.652, "Molière": 1.875}, {"distance_Å": 2.4, "r²SCAN": -0.228, "LDA": -0.68, "PBE0": -0.194, "ωB97M-V": -0.226, "Hartree–Fock": 1.249, "MP2": 0.249, "CCSD(T)": 0.226, "ZBL": 1.453, "Kr–C": 0.874, "Molière": 0.95}, {"distance_Å": 2.6, "r²SCAN": -0.829, "LDA": -1.169, "PBE0": -0.778, "ωB97M-V": -0.86, "Hartree–Fock": 0.454, "MP2": -0.397, "CCSD(T)": -0.436, "ZBL": 0.904, "Kr–C": 0.466, "Molière": 0.485}], "closest_approach": {"about": "The turning point of a head-on collision with that energy in the centre-of-mass frame, by interpolating each method's energies.", "values": [{"energy_eV": 1, "distance_Å": {"r²SCAN": 2.192, "LDA": 2.039, "PBE0": 2.196, "ωB97M-V": 2.149, "Hartree–Fock": 2.449, "MP2": 2.266, "CCSD(T)": 2.253, "ZBL": 2.557, "Kr–C": 2.357, "Molière": 2.385}, "formulas'_errors_in_%_of_r²SCAN's_distance": {"ZBL": 16.7, "Kr–C": 7.6, "Molière": 8.8}, "of_the_methods_but_Hartree–Fock": {"spread_in_%_of_r²SCAN's_distance": 10.3, "against_ZBL": "all stop the atoms closer together"}}, {"energy_eV": 3, "distance_Å": {"r²SCAN": 1.921, "LDA": 1.838, "PBE0": 1.914, "ωB97M-V": 1.9, "Hartree–Fock": 2.166, "MP2": 1.959, "CCSD(T)": 1.961, "ZBL": 2.111, "Kr–C": 2.015, "Molière": 2.063}, "formulas'_errors_in_%_of_r²SCAN's_distance": {"ZBL": 9.9, "Kr–C": 4.9, "Molière": 7.4}, "of_the_methods_but_Hartree–Fock": {"spread_in_%_of_r²SCAN's_distance": 6.4, "against_ZBL": "all stop the atoms closer together"}}, {"energy_eV": 10, "distance_Å": {"r²SCAN": 1.605, "LDA": 1.574, "PBE0": 1.604, "ωB97M-V": 1.603, "Hartree–Fock": 1.688, "MP2": 1.62, "CCSD(T)": 1.624, "ZBL": 1.677, "Kr–C": 1.651, "Molière": 1.718}, "formulas'_errors_in_%_of_r²SCAN's_distance": {"ZBL": 4.5, "Kr–C": 2.8, "Molière": 7.0}, "of_the_methods_but_Hartree–Fock": {"spread_in_%_of_r²SCAN's_distance": 3.1, "against_ZBL": "all stop the atoms closer together"}}, {"energy_eV": 30, "distance_Å": {"r²SCAN": 1.335, "LDA": 1.321, "PBE0": 1.334, "ωB97M-V": 1.335, "Hartree–Fock": 1.364, "MP2": 1.341, "CCSD(T)": 1.343, "ZBL": 1.332, "Kr–C": 1.334, "Molière": 1.414}, "formulas'_errors_in_%_of_r²SCAN's_distance": {"ZBL": -0.2, "Kr–C": -0.1, "Molière": 5.9}, "of_the_methods_but_Hartree–Fock": {"spread_in_%_of_r²SCAN's_distance": 1.7, "against_ZBL": "they disagree on the sign"}}, {"energy_eV": 100, "distance_Å": {"r²SCAN": 1.041, "LDA": 1.034, "PBE0": 1.041, "ωB97M-V": 1.041, "Hartree–Fock": 1.053, "MP2": 1.044, "CCSD(T)": 1.045, "ZBL": 1.003, "Kr–C": 1.012, "Molière": 1.094}, "formulas'_errors_in_%_of_r²SCAN's_distance": {"ZBL": -3.6, "Kr–C": -2.8, "Molière": 5.1}, "of_the_methods_but_Hartree–Fock": {"spread_in_%_of_r²SCAN's_distance": 1.0, "against_ZBL": "all stop the atoms farther apart"}}, {"energy_eV": 300, "distance_Å": {"r²SCAN": 0.759, "LDA": 0.756, "PBE0": 0.759, "ωB97M-V": 0.76, "Hartree–Fock": 0.763, "MP2": 0.761, "CCSD(T)": 0.761, "ZBL": 0.745, "Kr–C": 0.753, "Molière": 0.82}, "formulas'_errors_in_%_of_r²SCAN's_distance": {"ZBL": -1.9, "Kr–C": -0.8, "Molière": 8.1}, "of_the_methods_but_Hartree–Fock": {"spread_in_%_of_r²SCAN's_distance": 0.6, "against_ZBL": "all stop the atoms farther apart"}}, {"energy_eV": 1000, "distance_Å": {"r²SCAN": 0.52, "LDA": 0.519, "PBE0": 0.52, "ωB97M-V": 0.521, "Hartree–Fock": 0.522, "MP2": 0.521, "CCSD(T)": 0.521, "ZBL": 0.51, "Kr–C": 0.517, "Molière": 0.552}, "formulas'_errors_in_%_of_r²SCAN's_distance": {"ZBL": -2.1, "Kr–C": -0.8, "Molière": 6.0}, "of_the_methods_but_Hartree–Fock": {"spread_in_%_of_r²SCAN's_distance": 0.4, "against_ZBL": "all stop the atoms farther apart"}}, {"energy_eV": 3000, "distance_Å": {"r²SCAN": 0.3428, "LDA": 0.3422, "PBE0": 0.3427, "ωB97M-V": 0.3428, "Hartree–Fock": 0.3432, "MP2": 0.343, "CCSD(T)": 0.343, "ZBL": 0.3405, "Kr–C": 0.344, "Molière": 0.3516}, "formulas'_errors_in_%_of_r²SCAN's_distance": {"ZBL": -0.7, "Kr–C": 0.4, "Molière": 2.6}, "of_the_methods_but_Hartree–Fock": {"spread_in_%_of_r²SCAN's_distance": 0.2, "against_ZBL": "all stop the atoms farther apart"}}]}, "momentum_transfer_cross_section": {"about": "The classical scattering integral of 1 − cos θ over the impact area, at that energy in the centre-of-mass frame, by our own quadrature. A calculated curve counts only where it's positive, so the pair's attraction is left out. The nuclear stopping is the energy that the moving atom loses to one at rest, integrated over the impact area, and so is that area times half its loss in a head-on collision. It's for the elements' mean masses, and leaves out electronic stopping.", "values": [{"energy_eV": 100, "area_Å²": {"r²SCAN": 4.0, "LDA": 3.95, "PBE0": 4.0, "ωB97M-V": 4.01, "Hartree–Fock": 4.1, "MP2": 4.03, "CCSD(T)": 4.03, "ZBL": 3.77, "Kr–C": 3.84, "Molière": 4.42}, "formulas'_errors_in_%_of_r²SCAN's_area": {"ZBL": -5.8, "Kr–C": -4.2, "Molière": 10.5}, "nuclear_stopping": {"P on Rb": {"energy_in_the_laboratory_eV": 136, "eV_Å²": {"r²SCAN": 213.0, "ZBL": 201.0}}, "Rb on P": {"energy_in_the_laboratory_eV": 376, "eV_Å²": {"r²SCAN": 588.0, "ZBL": 553.0}}}}, {"energy_eV": 300, "area_Å²": {"r²SCAN": 2.31, "LDA": 2.29, "PBE0": 2.31, "ωB97M-V": 2.31, "Hartree–Fock": 2.33, "MP2": 2.32, "CCSD(T)": 2.32, "ZBL": 2.15, "Kr–C": 2.2, "Molière": 2.6}, "formulas'_errors_in_%_of_r²SCAN's_area": {"ZBL": -6.7, "Kr–C": -4.6, "Molière": 13.0}, "nuclear_stopping": {"P on Rb": {"energy_in_the_laboratory_eV": 409, "eV_Å²": {"r²SCAN": 368.0, "ZBL": 343.0}}, "Rb on P": {"energy_in_the_laboratory_eV": 1128, "eV_Å²": {"r²SCAN": 1020.0, "ZBL": 947.0}}}}, {"energy_eV": 1000, "area_Å²": {"r²SCAN": 1.09, "LDA": 1.09, "PBE0": 1.09, "ωB97M-V": 1.09, "Hartree–Fock": 1.1, "MP2": 1.09, "CCSD(T)": 1.09, "ZBL": 1.05, "Kr–C": 1.08, "Molière": 1.27}, "formulas'_errors_in_%_of_r²SCAN's_area": {"ZBL": -3.4, "Kr–C": -0.8, "Molière": 16.1}, "nuclear_stopping": {"P on Rb": {"energy_in_the_laboratory_eV": 1362, "eV_Å²": {"r²SCAN": 581.0, "ZBL": 561.0}}, "Rb on P": {"energy_in_the_laboratory_eV": 3759, "eV_Å²": {"r²SCAN": 1600.0, "ZBL": 1550.0}}}}, {"energy_eV": 3000, "area_Å²": {"r²SCAN": 0.512, "LDA": 0.51, "PBE0": 0.512, "ωB97M-V": 0.513, "Hartree–Fock": 0.514, "MP2": 0.513, "CCSD(T)": 0.514, "ZBL": 0.496, "Kr–C": 0.509, "Molière": 0.558}, "formulas'_errors_in_%_of_r²SCAN's_area": {"ZBL": -3.1, "Kr–C": -0.6, "Molière": 8.9}, "nuclear_stopping": {"P on Rb": {"energy_in_the_laboratory_eV": 4087, "eV_Å²": {"r²SCAN": 818.0, "ZBL": 792.0}}, "Rb on P": {"energy_in_the_laboratory_eV": 11278, "eV_Å²": {"r²SCAN": 2260.0, "ZBL": 2190.0}}}}]}, "electronic_states": {"about": "In r²SCAN. The screening is the energy as a share of the bare nuclei's repulsion. The spin is the excess of electrons with one spin over those with the other, or 2S. Where S² is well over S(S + 1), the determinant mixes several spin states, and its spin needn't be the true ground state's. Other methods' spins are given where their lowest configuration's differs. A dipole is positive if the second atom's end is. The next configuration's energy is over the lowest's, and is given only where one that was run lies within 1 eV. It has to differ in its numbers of σ, π, δ or φ electrons, or of doubly filled orbitals.", "values": [{"distance_Å": 0.2, "screening": 0.259, "electrons": "22 σ, 22 π, 8 δ", "spin": 2, "S²": 2.01, "highest_filled_level_eV": -4.84, "dipole_D": 1.41, "starts_tried": 11}, {"distance_Å": 0.25, "screening": 0.2, "electrons": "21 σ, 24 π, 7 δ", "spin": 2, "S²": 2.0, "highest_filled_level_eV": -4.82, "dipole_D": -2.79, "next_configuration_eV": 0.39, "starts_tried": 19}, {"distance_Å": 0.3, "screening": 0.156, "electrons": "22 σ, 23 π, 7 δ", "spin": 2, "S²": 2.0, "highest_filled_level_eV": -5.17, "dipole_D": -0.74, "next_configuration_eV": 0.39, "starts_tried": 19}, {"distance_Å": 0.35, "screening": 0.125, "electrons": "22 σ, 22 π, 8 δ", "spin": 2, "S²": 2.01, "highest_filled_level_eV": -4.03, "dipole_D": 0.84, "next_configuration_eV": 0.11, "starts_tried": 19}, {"distance_Å": 0.4, "screening": 0.103, "electrons": "22 σ, 22 π, 8 δ", "spin": 2, "S²": 2.0, "highest_filled_level_eV": -4.05, "dipole_D": 1.06, "starts_tried": 15}, {"distance_Å": 0.45, "screening": 0.0856, "electrons": "22 σ, 22 π, 8 δ", "spin": 2, "S²": 2.0, "highest_filled_level_eV": -3.64, "dipole_D": 0.89, "starts_tried": 21}, {"distance_Å": 0.5, "screening": 0.0707, "electrons": "23 σ, 22 π, 7 δ", "spin": 4, "S²": 6.0, "highest_filled_level_eV": -3.57, "dipole_D": 1.52, "spin_in_other_methods": {"LDA": 2, "ωB97M-V": 2}, "next_configuration_eV": 0.18, "starts_tried": 18}, {"distance_Å": 0.6, "screening": 0.0477, "electrons": "24 σ, 22 π, 6 δ", "spin": 4, "S²": 6.01, "highest_filled_level_eV": -4.36, "dipole_D": 3.42, "spin_in_other_methods": {"LDA": 0, "ωB97M-V": 0}, "next_configuration_eV": 0.35, "starts_tried": 18}, {"distance_Å": 0.7, "screening": 0.0339, "electrons": "24 σ, 22 π, 6 δ", "spin": 4, "S²": 6.01, "highest_filled_level_eV": -4.3, "dipole_D": 3.87, "starts_tried": 20}, {"distance_Å": 0.8, "screening": 0.0254, "electrons": "24 σ, 22 π, 6 δ", "spin": 4, "S²": 6.02, "highest_filled_level_eV": -3.98, "dipole_D": 3.72, "starts_tried": 18}, {"distance_Å": 0.9, "screening": 0.0195, "electrons": "24 σ, 24 π, 4 δ", "spin": 0, "S²": 0.0, "highest_filled_level_eV": -3.77, "dipole_D": 3.37, "spin_in_other_methods": {"Hartree–Fock": 4}, "next_configuration_eV": 0.11, "starts_tried": 18}, {"distance_Å": 1.0, "screening": 0.0147, "electrons": "24 σ, 24 π, 4 δ", "spin": 0, "S²": 0.0, "highest_filled_level_eV": -3.77, "dipole_D": 3.21, "starts_tried": 14}, {"distance_Å": 1.1, "screening": 0.0109, "electrons": "24 σ, 24 π, 4 δ", "spin": 0, "S²": 0.0, "highest_filled_level_eV": -3.83, "dipole_D": 3.35, "starts_tried": 14}, {"distance_Å": 1.2, "screening": 0.00787, "electrons": "24 σ, 24 π, 4 δ", "spin": 0, "S²": 0.0, "highest_filled_level_eV": -3.91, "dipole_D": 3.69, "starts_tried": 10}, {"distance_Å": 1.3, "screening": 0.00564, "electrons": "24 σ, 24 π, 4 δ", "spin": 0, "S²": 0.0, "highest_filled_level_eV": -4.0, "dipole_D": 4.14, "starts_tried": 7}, {"distance_Å": 1.4, "screening": 0.00402, "electrons": "24 σ, 24 π, 4 δ", "spin": 0, "S²": 0.0, "highest_filled_level_eV": -4.06, "dipole_D": 4.61, "starts_tried": 7}, {"distance_Å": 1.5, "screening": 0.00286, "electrons": "24 σ, 24 π, 4 δ", "spin": 0, "S²": 0.0, "highest_filled_level_eV": -4.08, "dipole_D": 5.06, "starts_tried": 7}, {"distance_Å": 1.6, "screening": 0.00204, "electrons": "24 σ, 24 π, 4 δ", "spin": 0, "S²": 0.0, "highest_filled_level_eV": -4.06, "dipole_D": 5.46, "starts_tried": 7}, {"distance_Å": 1.8, "screening": 0.00106, "electrons": "24 σ, 24 π, 4 δ", "spin": 0, "S²": 0.0, "highest_filled_level_eV": -3.97, "dipole_D": 6.13, "starts_tried": 7}, {"distance_Å": 2.0, "screening": 0.000558, "electrons": "24 σ, 24 π, 4 δ", "spin": 0, "S²": 0.0, "highest_filled_level_eV": -3.84, "dipole_D": 6.7, "next_configuration_eV": 0.82, "starts_tried": 8}, {"distance_Å": 2.2, "screening": 0.000261, "electrons": "25 σ, 23 π, 4 δ", "spin": 2, "S²": 2.01, "highest_filled_level_eV": -3.51, "dipole_D": 6.67, "spin_in_other_methods": {"LDA": 0, "ωB97M-V": 0, "MP2": 0, "CCSD(T)": 0}, "next_configuration_eV": 0.17, "starts_tried": 17}, {"distance_Å": 2.4, "screening": -6.85e-05, "electrons": "25 σ, 23 π, 4 δ", "spin": 2, "S²": 2.01, "highest_filled_level_eV": -3.22, "dipole_D": 7.72, "next_configuration_eV": 0.63, "starts_tried": 18}, {"distance_Å": 2.6, "screening": -0.00027, "electrons": "25 σ, 23 π, 4 δ", "spin": 2, "S²": 2.01, "highest_filled_level_eV": -2.99, "dipole_D": 8.66, "next_configuration_eV": 0.24, "starts_tried": 18}]}, "convergence_with_the_basis": [{"distance_Å": 0.35, "r²SCAN_eV": {"double_zeta": 2874.7, "triple_zeta": 2850.1, "quadruple_zeta": 2848.1}, "triple_over_quadruple_in_%": 0.1}, {"distance_Å": 0.8, "r²SCAN_eV": {"double_zeta": 255.9, "triple_zeta": 254.0, "quadruple_zeta": 253.6}, "triple_over_quadruple_in_%": 0.2}, {"distance_Å": 1.3, "r²SCAN_eV": {"double_zeta": 35.05, "triple_zeta": 34.66, "quadruple_zeta": 34.6}, "triple_over_quadruple_in_%": 0.2}, {"distance_Å": 2.0, "r²SCAN_eV": {"double_zeta": 2.293, "triple_zeta": 2.229, "quadruple_zeta": 2.205}, "triple_over_quadruple_in_%": 1.1}], "against_VASP": {"about": "How close VASP's PAW files can come. These are other runs than those above: r²SCAN without spin and with Fermi smearing of 0.3 eV, for the pair and its atoms, so that both codes treat spin and occupations alike. The values are free energies. VASP had its PBE-made files, a cubic box of 11 Å and the stated cutoff. Its error is against PySCF with all electrons, and includes those of its frozen cores, its overlapping spheres, its cutoff and its box, and that of PySCF's basis. The box's reached 3.5% in tests with Cs, at 3 eV. VASP's error is given as a percentage only where the all-electron repulsion is over 3 eV. A null is a run that didn't converge or finish, as VASP's may not where its spheres overlap far.", "values": [{"distance_Å": 0.8, "all_electrons_eV": 254.1, "VASP_eV": {"P and Rb_pv at 400 eV": 127.2, "P and Rb_sv at 400 eV": 194.8, "P_h and Rb_sv_GW at 900 eV": 234.0}, "error_in_%": {"P and Rb_pv at 400 eV": -49.9, "P and Rb_sv at 400 eV": -23.3, "P_h and Rb_sv_GW at 900 eV": -7.9}}, {"distance_Å": 0.9, "all_electrons_eV": 172.2, "VASP_eV": {"P and Rb_pv at 400 eV": 87.41, "P and Rb_sv at 400 eV": 140.2, "P_h and Rb_sv_GW at 900 eV": 171.1}, "error_in_%": {"P and Rb_pv at 400 eV": -49.2, "P and Rb_sv at 400 eV": -18.6, "P_h and Rb_sv_GW at 900 eV": -0.6}}, {"distance_Å": 1.0, "all_electrons_eV": 116.5, "VASP_eV": {"P and Rb_pv at 400 eV": 61.0, "P and Rb_sv at 400 eV": 99.95, "P_h and Rb_sv_GW at 900 eV": 116.7}, "error_in_%": {"P and Rb_pv at 400 eV": -47.6, "P and Rb_sv at 400 eV": -14.2, "P_h and Rb_sv_GW at 900 eV": 0.2}}, {"distance_Å": 1.1, "all_electrons_eV": 77.79, "VASP_eV": {"P and Rb_pv at 400 eV": 43.33, "P and Rb_sv at 400 eV": 69.6, "P_h and Rb_sv_GW at 900 eV": 77.78}, "error_in_%": {"P and Rb_pv at 400 eV": -44.3, "P and Rb_sv at 400 eV": -10.5, "P_h and Rb_sv_GW at 900 eV": 0.0}}, {"distance_Å": 1.2, "all_electrons_eV": 51.31, "VASP_eV": {"P and Rb_pv at 400 eV": 31.33, "P and Rb_sv at 400 eV": 47.6, "P_h and Rb_sv_GW at 900 eV": 51.34}, "error_in_%": {"P and Rb_pv at 400 eV": -38.9, "P and Rb_sv at 400 eV": -7.2, "P_h and Rb_sv_GW at 900 eV": 0.1}}, {"distance_Å": 1.3, "all_electrons_eV": 33.58, "VASP_eV": {"P and Rb_pv at 400 eV": 22.95, "P and Rb_sv at 400 eV": 32.15, "P_h and Rb_sv_GW at 900 eV": 33.71}, "error_in_%": {"P and Rb_pv at 400 eV": -31.7, "P and Rb_sv at 400 eV": -4.2, "P_h and Rb_sv_GW at 900 eV": 0.4}}, {"distance_Å": 1.4, "all_electrons_eV": 21.87, "VASP_eV": {"P and Rb_pv at 400 eV": 16.9, "P and Rb_sv at 400 eV": 21.5, "P_h and Rb_sv_GW at 900 eV": 22.02}, "error_in_%": {"P and Rb_pv at 400 eV": -22.7, "P and Rb_sv at 400 eV": -1.7, "P_h and Rb_sv_GW at 900 eV": 0.7}}, {"distance_Å": 1.5, "all_electrons_eV": 14.18, "VASP_eV": {"P and Rb_pv at 400 eV": 12.39, "P and Rb_sv at 400 eV": 14.22, "P_h and Rb_sv_GW at 900 eV": 14.29}, "error_in_%": {"P and Rb_pv at 400 eV": -12.6, "P and Rb_sv at 400 eV": 0.3, "P_h and Rb_sv_GW at 900 eV": 0.8}}, {"distance_Å": 1.6, "all_electrons_eV": 9.128, "VASP_eV": {"P and Rb_pv at 400 eV": 8.957, "P and Rb_sv at 400 eV": 9.298, "P_h and Rb_sv_GW at 900 eV": 9.2}, "error_in_%": {"P and Rb_pv at 400 eV": -1.9, "P and Rb_sv at 400 eV": 1.9, "P_h and Rb_sv_GW at 900 eV": 0.8}}, {"distance_Å": 1.8, "all_electrons_eV": 3.594, "VASP_eV": {"P and Rb_pv at 400 eV": 4.325, "P and Rb_sv at 400 eV": 3.771, "P_h and Rb_sv_GW at 900 eV": 3.644}, "error_in_%": {"P and Rb_pv at 400 eV": 20.4, "P and Rb_sv at 400 eV": 4.9, "P_h and Rb_sv_GW at 900 eV": 1.4}}, {"distance_Å": 2.0, "all_electrons_eV": 1.066, "VASP_eV": {"P and Rb_pv at 400 eV": 1.673, "P and Rb_sv at 400 eV": 1.207, "P_h and Rb_sv_GW at 900 eV": 1.129}}]}, "run_times": ["a free atom's levels in PySCF, in r²SCAN and then Hartree–Fock, to choose its frozen core, 2 runs (1 atoms): 3 to 5 s each on 16 vCPUs (AMD EPYC).", "all-electron runs of a free atom in PySCF: a search of its configurations in r²SCAN, and then LDA, PBE0, ωB97M-V, Hartree–Fock, MP2 and CCSD(T), 2 runs (1 atoms): 6 to 30 s each on 16 vCPUs (AMD EPYC).", "all-electron runs of the pair at each distance in PySCF: a search of its configurations in r²SCAN, and then LDA, PBE0, ωB97M-V, Hartree–Fock, MP2 and CCSD(T) (2 atoms): 1,181 s on 32 vCPUs (AMD EPYC).", "a search of the pair's configurations, in all-electron Hartree–Fock in PySCF (2 atoms): 606 s on 16 vCPUs (AMD EPYC).", "all-electron r²SCAN single points without spin in PySCF, of the pair and its atoms (2 atoms): 78 s on 16 vCPUs (Intel Xeon)."]}